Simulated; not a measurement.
{"formula": "CoTiNbO6", "space_group": "P4_2nm", "property": "refractive index and optical absorption", "method": {"name": "r²SCAN+U by independent particles, moved to HSE06's gap, without excitons, local fields, phonons or spin–orbit coupling", "program": "dft"}, "notes": ["The onsets share the error of HSE06's gap. In our tests on eight compounds of Cr, Fe, Co or Ni without moments, HSE06's gap was always wider than the measured one, by 0.5 to 2.3 eV, about as much as it lay above plain r²SCAN's.", "The remaining notes are on the crystal's structure and ground state.", "In a compound of low-spin Fe, Co or Ni without moments, the gap in r²SCAN+U can be too wide as well as too narrow."], "caution": "Some of these results are doubtful; see the notes after them.", "structure": {"cell": {"a": 4.577, "c": 8.878}, "sites": [["Co", "2a", 0, 0, 0], ["Ti", "2a", 0, 0, 0.3297], ["Nb", "2a", 0, 0, 0.666], ["O", "4c", 0.1908, 0.1908, 0.1644], ["O", "4c", 0.1956, 0.1956, 0.8374], ["O", "4c", 0.2013, 0.2013, 0.5009]], "relaxed_in": "r²SCAN+U (U = 2.3 eV on Co and 1.4 eV on Ti)", "starting_structure": "a calculated one from the Alexandria database"}, "values": {"refractive_index_at_long_wavelengths": 2.47, "electronic_permittivity": 6.08, "refractive_index_at_589_nm": 2.6, "refractive_index_at_589_nm_by_polarisation": {"across c": 2.54, "along c": 2.72}, "birefringence_at_long_wavelengths": 0.167, "birefringence_at_589_nm": 0.188, "abbe_number": null, "onset_of_direct_absorption_at_1_per_μm_eV": 3.22, "onset_above_band_gap_eV": 0.57, "onset_of_direct_absorption_at_10_per_μm_eV": 3.81, "direct_absorption_at_589_nm_per_μm": 0, "efficiency_of_an_ideal_solar_cell_0.5_μm_thick_by_direct_absorption_percent": 2.6}, "ground_state": {"method": "r²SCAN+U", "program": "dft", "energy_above_hull_meV_per_atom": 57, "magnetic_order": "none"}, "notes_on_the_results": {"notes": ["The shift to HSE06's gap, of 1.10 eV, is probably set by d or f levels. It would then be false for the other transitions, and this spectrum far from the real one.", "Every transition is moved up by 1.10 eV, which makes the least direct gap 2.64 eV, as in HSE06. That is also its band gap.", "The transition across r²SCAN+U's least direct gap, at Γ, is forbidden or nearly so: its Kane energy 2|p|²/m is under 0.01 eV. The first transition at that point whose mean Kane energy is 1 eV or more lies 1.86 eV higher.", "Direct absorption that is under 1 per μm, but can still matter in a thick piece, begins at the least direct gap of 2.64 eV.", "Some polarisation reaches 1 per μm at 3.15 eV, and at 3.25 eV all of them do, a spread of 0.09 eV. By axis, it is first reached at 3.15 eV across c and 3.25 eV along c.", "Up to 10 eV, the mean ε₂, smoothed by 0.1 eV, has peaks of 8.6 at 4.7 eV, 8.1 at 6.0 eV and 4.2 at 9.2 eV.", "The mean index rises by 0.1140 from 656 to 486 nm, for an Abbe number of 14.0, which doesn't count, since the crystal absorbs at or near those wavelengths.", "Sunlight (AM1.5G) offers 4.6 mA/cm² above the band gap of 2.64 eV, of which a film 500 nm thick on a mirror, with no reflection at its front, absorbs 1.2. With only the radiative loss of a perfect absorber with that gap, a film's efficiency would be 2.6%.", "If this gap lies between the filled and the empty d levels of Co, HSE06 may overstate it, since in pyrite it sets such levels over 1 eV farther apart than GW does (Zhang and Jiang, 2021, Front. Chem. 9, 747972). The onsets would then be too high, and the index too low."], "on_the_method": {"known_error": "In our test on pyrite, in which so large a shift was set by d levels, this method put the edge of absorption over 1 eV too high."}}, "run_times": {"this_property": ["HSE06 single point with band energies (18 atoms, 75 k-points, bands at 8 k-points): 49 s on 16 vCPUs (Intel Xeon).", "r²SCAN+U single point with independent-particle optics (18 atoms, 192 k-points, 48-point k-mesh for the optics, 153 bands, k·p interpolation between the k-points): 2.5 min on 4 vCPUs (Intel Xeon).", "r²SCAN+U single point with independent-particle optics (18 atoms, 192 k-points, 1 k-point for the optics, 55 empty bands): 83 s on 4 vCPUs (Intel Xeon).", "Together these used 29 vCPU-minutes."]}}